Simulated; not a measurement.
{"formula": "K2NaYBr6", "space_group": "P2_1/c", "property": "refractive index and optical absorption", "method": {"name": "r²SCAN+rVV10 by independent particles, moved to HSE06's gap, without excitons, local fields, phonons or spin–orbit coupling", "program": "dft", "known_error": "In our tests on 54 crystals with direct gaps over 1.2 eV, it missed the refractive index measured below the gap by 3% on average, while Abbe numbers were about a quarter too high, and absorption near the edge was often only half the measured."}, "notes": ["The onsets rest on HSE06's gap, which is too narrow in such halides, and leave out excitons, which lower a real edge and so take back part of that error. In our tests on five, that gap lay from 1.5 eV under the measured edge of absorption to 0.3 above it.", "The remaining notes are on the crystal's structure and ground state.", "The gap of a halide in r²SCAN+rVV10 is typically 25 to 35% too narrow, by our tests."], "caution": "Some of these results are doubtful; see the notes after them.", "values": {"refractive_index_at_long_wavelengths": 1.74, "electronic_permittivity": 3.03, "refractive_index_at_589_nm": 1.77, "birefringence_at_long_wavelengths": 0.005, "birefringence_at_589_nm": 0.006, "abbe_number": 33, "onset_of_direct_absorption_at_1_per_μm_eV": 5.8, "onset_above_band_gap_eV": 0.04, "onset_of_direct_absorption_at_10_per_μm_eV": 5.88, "direct_absorption_at_589_nm_per_μm": 0, "efficiency_of_an_ideal_solar_cell_0.5_μm_thick_by_direct_absorption_percent": 0.0}, "structure": {"cell": {"a": 7.405, "b": 7.982, "c": 13.003, "beta": 123.81}, "sites": [["K", "4e", 0.2157, 0.0872, 0.7487], ["Na", "2a", 0, 0, 0], ["Y", "2d", 0.5, 0, 0.5], ["Br", "4e", 0.1374, 0.1851, 0.4467], ["Br", "4e", 0.268, 0.7006, 0.4458], ["Br", "4e", 0.3653, 0.0272, 0.2539]], "relaxed_in": "r²SCAN+rVV10", "starting_structure": "a calculated one from the Open Quantum Materials Database"}, "ground_state": {"method": "r²SCAN+rVV10", "program": "dft", "energy_above_hull_meV_per_atom": 7, "magnetic_order": "none"}, "notes_on_the_results": {"notes": ["Every transition is moved up by 0.79 eV, which makes the least direct gap 5.77 eV, as in HSE06. That is also its band gap.", "The transition across r²SCAN+rVV10's least direct gap, at Γ, is weak: its Kane energy 2|p|²/m is 0.25 eV, as a mean over polarisations. The first transition at that point whose mean Kane energy is 1 eV or more lies 0.10 eV higher.", "The polarisations' onsets lie close together: their spread, from where one reaches 1 per μm to where all do, is 0.05 eV.", "Up to 13 eV, the mean ε₂, smoothed by 0.1 eV, has peaks of 4.4 at 6.1 eV, 2.9 at 7.9 eV and 5.5 at 8.9 eV.", "Spin–orbit coupling, which is left out, narrows the least direct gap by 0.17 eV, and may move the onsets by as much.", "The remaining notes are on the crystal's structure and ground state.", "Learned potentials relaxed some other structures of this formula and put them higher, and DFT didn't calculate them, so one may still be lower."]}, "run_times": {"this_property": ["HSE06 single point with band energies (20 atoms, 8 k-points, bands at 5 k-points): 25 s on 16 vCPUs (Intel Xeon).", "r²SCAN+rVV10 single point with independent-particle optics (20 atoms, 36 k-points, 201 bands, k·p interpolation between the k-points): 42 s on 16 vCPUs (Intel Xeon).", "r²SCAN+rVV10 single point with independent-particle optics (20 atoms, 36 k-points, 1 k-point for the optics, 70 empty bands): 23 s on 16 vCPUs (Intel Xeon).", "Together these used 24 vCPU-minutes."]}}